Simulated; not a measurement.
{"formula": "YO(NO3)", "space_group": "Aem2", "property": "one free layer's structure and bands, and the energy to peel it off the crystal", "method": {"name": "r²SCAN+rVV10, with HSE06 for the gap that is marked so", "program": "dft", "known_error": "In our tests its exfoliation energies lay within the wide scatter of measurements for three crystals and 35% under the one measurement for a fourth, the gaps of 11 monolayers were on average a fifth narrower than tunnelling spectra give on a substrate (which itself narrows them), and the ionisation energies of three dichalcogenides were within 0.15 eV of the usual values on a substrate, so that with the narrow gaps their affinities came out 0.4 to 0.6 eV too large, while wide-gap BN's ionisation energy was 1.5 eV too small. Those tests were all without HSE06."}, "notes": ["Here k is in the reciprocal vectors of the layer's cell.", "The layer's values leave out spin–orbit coupling.", "The shortest contact between the crystal's layers is N–O.", "The layer was relaxed with about 14 Å of vacuum between its images, keeping its symmetry, and wasn't tested for distortions or unstable vibrations. Its cell is converged to about 0.3% by its stress, with any steps made between relaxations in fixed cells.", "The space group and the ground state are the bulk crystal's, as are the sizes of the errors in the later notes, though their warnings about the method hold for the layer too.", "The remaining notes are on the crystal's structure and ground state.", "The gap in r²SCAN+rVV10 is typically 20 to 30% too narrow, by our tests."], "caution": "Some of these results are doubtful; see the notes after them.", "structure": {"free_layer": {"layer_group_in_its_standard_setting": "cm2e", "cell": {"a": 3.865, "b": 3.865, "gamma": 91.74}, "columns": ["element", "x", "y", "height_Å"], "atoms": [["Y", 0.7562, 0.7438, -1.138], ["Y", 0.2562, 0.2438, 1.138], ["N", 0.3918, 0.1082, -3.346], ["N", 0.8918, 0.6082, 3.346], ["O", 0.2863, 0.2137, -4.381], ["O", 0.256, 0.8432, -2.733], ["O", 0.6568, 0.244, -2.733], ["O", 0.2645, 0.7355, 0.0], ["O", 0.7645, 0.2355, 0.0], ["O", 0.1568, 0.744, 2.733], ["O", 0.756, 0.3432, 2.733], ["O", 0.7863, 0.7137, 4.381]], "relaxed_in": "r²SCAN+rVV10"}, "bulk_crystal": {"cell": {"a": 9.506, "b": 5.438, "c": 5.556}, "sites": [["Y", "4c", 0.119, 0.25, 0], ["N", "4c", 0.3471, 0.25, 0.3724], ["O", "4a", 0, 0, 0.2408], ["O", "4c", 0.452, 0.25, 0.489], ["O", "8d", 0.2851, 0.0518, 0.3019]], "relaxed_in": "r²SCAN+rVV10", "starting_structure": "a calculated one from the Alexandria database"}}, "values": {"exfoliation_energy_meV_per_Å2": 17.1, "exfoliation_energy_meV_per_atom": 22, "layer_band_gap_eV": 3.56, "layer_gap_is_direct": false, "layer_least_direct_gap_eV": 3.66, "layer_valence_top_at": "a point near k = (0.24, −0.24)", "layer_conduction_bottom_at": "k = (0.5, −0.5)", "layer_band_gap_hse06_eV": 4.78, "layer_ionisation_energy_eV": 8.23, "layer_electron_affinity_eV": 4.67, "layer_magnetic_order": "none", "layer_thickness_between_outermost_nuclei_Å": 8.76, "layer_strain_when_freed_percent": {"least": -1.0, "greatest": -0.1}, "layer_spacing_in_the_crystal_Å": 9.51, "shortest_contact_between_layers_Å": 2.86}, "ground_state": {"method": "r²SCAN+rVV10", "program": "dft", "energy_above_hull_meV_per_atom": 34, "magnetic_order": "none"}, "notes_on_the_results": {"notes": ["Where the edges lie is less sure than the gap, since other valleys may come close.", "In HSE06, by the DFT code, at the same positions and without spin–orbit coupling, the layer's gap is 4.78 eV, indirect by 0.21 eV. The crystal's gap in HSE06 is 4.65 eV.", "The remaining notes are on the crystal's structure and ground state.", "The crystal lies 34 meV per atom above another structure of this formula, one from Alexandria in space group Pcca."]}, "run_times": {"this_property": ["r²SCAN+rVV10 single point, 5 runs (12 atoms): from 11 s to 16 s (both of those: 108 k-points) on 4 vCPUs (AMD EPYC), summing to 72 s.", "r²SCAN+rVV10 relaxation in a fixed cell, 4 runs (12 atoms, 36 k-points, cell with vacuum): from 7 s (5 steps) to 11 s (7 steps) on 16 vCPUs (AMD EPYC), summing to 33 s.", "r²SCAN+rVV10 single point with band energies (12 atoms, 36 k-points, bands at 73 k-points, cell with vacuum): 10 s on 16 vCPUs (AMD EPYC).", "r²SCAN+rVV10 single point with band energies (12 atoms, 36 k-points, bands at 16 k-points, cell with vacuum): 18 s on 4 vCPUs (AMD EPYC).", "HSE06 single point with band energies, 2 runs (12 atoms): 10 s (25 k-points, bands at 4 k-points, cell with vacuum) and 16 s (36 k-points, bands at 3 k-points) on 16 vCPUs (AMD EPYC).", "Together these used 24 vCPU-minutes."]}}